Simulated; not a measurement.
{"material": "amorphous SiO₂/largely crystalline HfO₂ with an oxide layer of 50% B and 50% Sc, at 10.9×10¹⁴ cations/cm²", "family": "thinner and thicker dipole layers between amorphous silica and largely crystalline hafnia", "design": {"dopant": "Sc", "codopant": "B", "share": 50, "cations": 12}, "added_cations_1e14_per_cm2": {"B": 5.44, "Sc": 5.44}, "method": "Learned potentials made this structure. NEP89 quenched the two films, and PET-MAD relaxed them, and then, with every mass set to 25 u, melted the middle of the stack at 5000 K, held it at 3200 K for 4.5 ps, cooled it to 1400 K in 9 ps and then to 100 K, and relaxed it. r²SCAN at 500 eV (PAW, Γ point, dipole correction) then relaxed it for up to 12 steps, towards 0.12 eV/Å. Atoms tagged 0 stayed where the potentials put them, and those tagged 2 moved as one body. The undoped stacks' and crystalline oxides' values were calculated beforehand in the DFT code, with the same PAW files. A threshold shift is the vacuum step of a blank, which is the same stack with a layer of HfO₂, less this stack's. The blank's layer has as many cations as this one. What HSE06 adds to the blank is taken from a blank with eight. No cell was tested for whether bonds still join the silica to the hafnia.", "check_against_measurements": "At this dose the method failed its check. With La, Al and Y, mean shifts from the blank were 0.37 V off, where predicting no shift gives 0.29, though the three came out in the measured order. From the stack with no layer, which wasn't the check's zero, they were 0.20 V off. The measured values were interpolated or scaled from other doses, and the other elements and quantities are unchecked at this one. No measured shift was compared for B. Measured with Sc alone, in other stacks: −0.05 V for a whole film of its oxide, with fixed charge taken out (Adachi et al., ECS Transactions 11(4), 157, 2007).", "limits": "There is no silicon channel, gate metal or fixed charge, and the layer was put at the interface by hand. The potentials have no explicit long-range electrostatics. PET-MAD's energies favour large dipoles more than r²SCAN's do, so it probably exaggerates differences between layers. The slab's free faces can set its gap. The melt's height is fixed by an assumed volume for each oxide, which the added thickness mostly repeats.", "note": "This is one small glass. Its step scatters from glass to glass by 0.6 to 1.2 V, depending on the layer, so only the mean of many is a prediction. A state's shares are as the DFT code divides it among the atoms, and another division would give other shares.", "zero_of_the_shifts": "The blank only adds HfO₂ to HfO₂, which should shift nothing, yet its vacuum step lies 0.41 ± 0.05 V from that of the stack with no layer, for an unknown cause. So the zero of these shifts is unsure by about that much, and those from the blank were mostly more negative than the measured ones. This layer's mean shift is negative from the blank and positive from the stack with no layer, so the calculation doesn't show which way it moves a threshold.", "threshold_shift_of_all_cells_V": {"mean": -0.246, "standard_error": 0.081, "cells": 127, "mean_from_the_stack_with_no_layer": 0.161}, "r2SCAN": {"vacuum_step_hafnia_less_silica_eV": -0.269, "slab_gap_eV": 4.327, "highest_filled_state_shares": {"Si": 0.0, "O": 0.93, "Hf": 0.01, "Sc": 0.05, "B": 0.01}, "lowest_empty_state_shares": {"Si": 0.03, "O": 0.39, "Hf": 0.15, "Sc": 0.41, "B": 0.02}, "threshold_shift_V": -1.247, "largest_force_left_eV_per_angstrom": 0.085, "dopants": {"B": {"effective_coordination_number": 3.09, "oxygen_bond_angstrom": 1.384, "share_of_its_oxygens_on_Si": 0.56, "share_of_its_oxygens_on_Hf": 0.39}, "Sc": {"effective_coordination_number": 4.91, "oxygen_bond_angstrom": 2.065, "share_of_its_oxygens_on_Si": 0.38, "share_of_its_oxygens_on_Hf": 0.71}}, "Si_O_Si_bridges": 39, "oxygens_on_one_Si": 18, "O_O_bonds": 0}, "structure_from_the_learned_potentials": {"cell_angstrom": [10.5, 10.5, 30.0], "elements": "Si Si O O O Si O Si Si O O Si O O Si O O O O O O Si O O Si Si Si Si O O O Si O O O O Si O Si O O O O O Si O O O Si O O Si O Si O O Si O O O Si O Si O O O O O Si O Si O Hf O Hf O O O O O O O O O Hf Hf Hf Hf O O O O O O O Hf Hf Hf O O O O O Hf Hf O O O O Hf O Hf O O O Hf O Hf Hf O Hf O O Hf O O O O Hf Hf Hf O Hf O O O O O Hf O Hf O O O O O O Sc Sc O O O O O O B O B B O Sc Sc B B B O O O Sc Sc O O O O", "tags": "110100111011100001001011010000100110001000000011011111000101111100111011111111111121212121222112112221222221222212122122121212212121112121111222111111111111111111111111111111", "positions_angstrom": [[4.005, 5.102, 13.666], [5.736, 7.537, 9.638], [6.332, 1.3, 5.319], [9.899, 5.361, 15.59], [5.314, 8.679, 8.526], [4.929, 1.329, 6.173], [5.28, 0.855, 14.822], [7.476, 3.499, 10.471], [4.293, 10.308, 14.087], [9.841, 3.925, 7.046], [10.143, 1.258, 10.818], [6.338, 0.915, 16.133], [1.045, 3.44, 11.599], [1.359, 10.039, 5.565], [8.41, 9.022, 7.513], [3.289, 8.158, 5.746], [5.456, 6.79, 6.542], [7.532, 1.878, 10.564], [3.045, 9.826, 7.758], [9.927, 9.384, 7.084], [4.488, 6.633, 10.146], [8.284, 3.799, 7.508], [2.18, 1.292, 10.62], [2.962, 10.006, 15.034], [10.483, 0.13, 6.211], [10.058, 7.1, 12.482], [7.74, 1.018, 6.093], [6.879, 6.454, 7.237], [4.402, 2.863, 6.253], [0.426, 1.409, 7.081], [0.027, 2.767, 16.112], [3.821, 6.833, 6.525], [3.861, 0.31, 5.482], [5.993, 4.032, 10.732], [2.663, 5.193, 12.762], [8.003, 7.577, 6.908], [0.567, 2.962, 7.472], [3.082, 6.84, 8.003], [0.887, 2.246, 10.501], [7.867, 2.301, 7.08], [8.279, 9.181, 9.105], [9.19, 0.723, 5.34], [6.716, 6.516, 8.856], [3.444, 5.372, 5.898], [4.472, 10.071, 8.532], [1.948, 3.514, 6.898], [7.853, 1.013, 15.646], [4.331, 0.008, 10.085], [2.856, 9.693, 6.128], [0.493, 8.069, 13.339], [8.211, 10.114, 11.617], [3.46, 5.801, 9.189], [6.575, 8.2, 10.844], [9.894, 4.076, 16.699], [8.104, 3.951, 9.099], [0.556, 2.949, 9.09], [3.469, 4.04, 6.848], [2.894, 1.445, 16.44], [7.447, 10.14, 6.875], [9.073, 3.915, 14.001], [8.67, 1.116, 11.418], [3.765, 0.318, 12.643], [1.62, 4.97, 11.564], [0.4, 5.975, 11.699], [3.98, 4.497, 8.353], [5.157, 0.792, 7.706], [2.283, 5.263, 10.124], [9.893, 8.466, 16.278], [3.669, 0.998, 11.177], [7.414, 4.981, 6.812], [8.085, 8.786, 10.687], [9.164, 7.772, 11.306], [7.706, 7.081, 20.062], [6.364, 7.514, 18.43], [7.406, 1.07, 20.65], [7.289, 7.181, 15.971], [0.25, 0.122, 14.632], [8.713, 6.861, 18.201], [9.463, 8.126, 20.923], [1.723, 7.043, 16.052], [7.194, 5.021, 19.437], [0.137, 9.893, 19.435], [2.324, 9.554, 24.672], [5.81, 7.454, 20.935], [2.322, 2.87, 23.147], [2.342, 3.695, 19.395], [5.821, 8.119, 23.153], [2.068, 9.134, 19.13], [4.072, 6.716, 22.667], [5.786, 2.558, 20.969], [9.324, 9.55, 24.677], [7.572, 9.238, 22.86], [2.321, 1.494, 24.619], [0.891, 7.467, 18.837], [0.528, 2.647, 19.21], [4.074, 0.205, 24.244], [0.936, 8.869, 15.118], [9.064, 3.868, 19.407], [2.322, 6.744, 24.622], [0.572, 9.237, 22.857], [0.575, 6.716, 22.666], [7.596, 2.359, 19.123], [0.572, 3.987, 22.854], [5.822, 2.871, 23.147], [7.573, 0.203, 24.245], [2.32, 4.302, 24.674], [7.571, 6.718, 22.666], [4.41, 4.759, 19.928], [4.071, 1.466, 22.663], [7.573, 5.454, 24.246], [0.575, 1.466, 22.661], [9.323, 2.87, 23.147], [2.675, 4.314, 17.522], [5.824, 4.299, 24.676], [5.798, 10.497, 20.639], [4.072, 5.454, 24.248], [7.574, 1.466, 22.662], [4.964, 8.647, 17.741], [0.573, 5.453, 24.245], [9.323, 6.741, 24.62], [0.485, 1.199, 20.601], [4.073, 3.988, 22.859], [2.35, 7.917, 20.959], [9.323, 8.12, 23.151], [2.251, 0.105, 20.557], [4.076, 9.24, 22.856], [9.322, 1.49, 24.616], [9.384, 5.53, 20.526], [2.324, 8.12, 23.15], [4.1, 1.032, 20.502], [0.573, 0.205, 24.243], [8.195, 9.213, 19.3], [4.021, 6.57, 20.509], [9.3, 2.665, 21.056], [5.822, 9.548, 24.681], [4.684, 6.568, 13.804], [9.323, 4.3, 24.674], [2.365, 2.525, 21.076], [5.809, 3.514, 19.005], [0.064, 4.798, 18.011], [0.547, 6.618, 20.6], [5.824, 1.488, 24.614], [7.573, 3.988, 22.857], [5.82, 6.739, 24.622], [3.564, 7.323, 18.56], [3.681, 4.567, 15.138], [3.968, 2.392, 18.949], [0.043, 6.781, 17.206], [9.56, 1.551, 14.918], [8.752, 1.963, 12.862], [5.332, 4.703, 17.349], [5.009, 4.093, 12.874], [3.971, 9.956, 18.866], [5.769, 2.127, 17.033], [9.096, 6.263, 13.513], [9.37, 9.458, 20.088], [4.491, 7.642, 15.951], [8.728, 3.365, 12.809], [4.774, 7.68, 14.591], [2.036, 5.336, 20.482], [8.037, 8.55, 17.113], [3.982, 3.072, 16.574], [2.587, 0.187, 16.275], [9.344, 5.247, 14.34], [5.107, 3.516, 11.647], [8.363, 4.019, 17.23], [1.912, 9.789, 17.071], [5.01, 8.866, 13.946], [7.092, 5.765, 17.247], [3.293, 6.024, 16.728], [8.412, 4.051, 11.702], [4.394, 2.43, 11.279], [9.19, 0.091, 20.998], [6.274, 9.942, 16.89]]}, "structure_after_r2SCAN": {"cell_angstrom": [10.5, 10.5, 30.0], "elements": "Si Si O O O Si O Si Si O O Si O O Si O O O O O O Si O O Si Si Si Si O O O Si O O O O Si O Si O O O O O Si O O O Si O O Si O Si O O Si O O O Si O Si O O O O O Si O Si O Hf O Hf O O O O O O O O O Hf Hf Hf Hf O O O O O O O Hf Hf Hf O O O O O Hf Hf O O O O Hf O Hf O O O Hf O Hf Hf O Hf O O Hf O O O O Hf Hf Hf O Hf O O O O O Hf O Hf O O O O O O Sc Sc O O O O O O B O B B O Sc Sc B B B O O O Sc Sc O O O O", "tags": "110100111011100001001011010000100110001000000011011111000101111100111011111111111121212121222112112221222221222212122122121212212121112121111222111111111111111111111111111111", "positions_angstrom": [[3.883, 5.107, 13.632], [5.713, 7.525, 9.634], [6.332, 1.3, 5.319], [9.468, 5.383, 15.557], [5.314, 8.679, 8.526], [4.929, 1.329, 6.173], [4.924, 0.863, 14.741], [7.345, 3.458, 10.401], [3.976, 10.248, 14.06], [9.841, 3.925, 7.046], [10.035, 1.366, 10.895], [5.897, 0.924, 16.105], [1.09, 3.437, 11.586], [1.359, 10.039, 5.565], [8.41, 9.022, 7.513], [3.289, 8.158, 5.746], [5.456, 6.79, 6.542], [7.44, 1.835, 10.478], [3.045, 9.826, 7.758], [9.927, 9.384, 7.084], [4.475, 6.608, 10.137], [8.284, 3.799, 7.508], [2.064, 1.219, 10.54], [2.617, 9.974, 14.969], [10.483, 0.13, 6.211], [9.903, 7.033, 12.439], [7.74, 1.018, 6.093], [6.879, 6.454, 7.237], [4.402, 2.863, 6.253], [0.426, 1.409, 7.081], [-0.42, 2.8, 16.086], [3.821, 6.833, 6.525], [3.861, 0.31, 5.482], [5.83, 3.916, 10.628], [2.62, 5.343, 12.645], [8.003, 7.577, 6.908], [0.567, 2.962, 7.472], [3.082, 6.84, 8.003], [0.831, 2.252, 10.511], [7.867, 2.301, 7.08], [8.279, 9.181, 9.105], [9.19, 0.723, 5.34], [6.716, 6.516, 8.856], [3.444, 5.372, 5.898], [4.472, 10.071, 8.532], [1.948, 3.514, 6.898], [7.448, 0.938, 15.699], [4.29, 0.012, 10.071], [2.856, 9.693, 6.128], [0.292, 8.021, 13.308], [8.172, 10.105, 11.606], [3.432, 5.796, 9.187], [6.521, 8.219, 10.837], [9.432, 4.104, 16.67], [8.104, 3.951, 9.099], [0.556, 2.949, 9.09], [3.469, 4.04, 6.848], [2.433, 1.461, 16.292], [7.447, 10.14, 6.875], [8.559, 3.937, 14.028], [8.549, 1.132, 11.421], [3.506, 0.191, 12.577], [1.551, 4.998, 11.514], [0.255, 5.896, 11.686], [3.98, 4.497, 8.353], [5.157, 0.792, 7.706], [2.192, 5.306, 10.06], [9.431, 8.497, 16.188], [3.53, 0.942, 11.156], [7.414, 4.981, 6.812], [8.035, 8.786, 10.673], [9.086, 7.727, 11.227], [7.156, 7.119, 19.973], [5.87, 7.544, 18.335], [6.857, 1.116, 20.585], [6.821, 7.217, 15.863], [-0.112, 0.135, 14.58], [8.202, 6.902, 18.101], [8.906, 8.18, 20.833], [1.269, 7.062, 16.04], [6.659, 5.085, 19.348], [-0.41, 9.95, 19.353], [1.751, 9.597, 24.598], [5.242, 7.485, 20.829], [1.749, 2.913, 23.073], [1.783, 3.743, 19.29], [5.248, 8.162, 23.078], [1.523, 9.192, 19.083], [3.499, 6.758, 22.592], [5.218, 2.605, 20.896], [8.751, 9.593, 24.603], [6.999, 9.28, 22.786], [1.748, 1.536, 24.545], [0.353, 7.535, 18.781], [-0.038, 2.672, 19.127], [3.501, 0.247, 24.17], [0.538, 8.863, 15.109], [8.533, 3.903, 19.35], [1.75, 6.787, 24.548], [-0.0, 9.28, 22.783], [0.002, 6.759, 22.592], [7.046, 2.427, 19.072], [-0.001, 4.03, 22.78], [5.249, 2.913, 23.073], [7.0, 0.246, 24.171], [1.747, 4.345, 24.599], [6.998, 6.76, 22.592], [3.845, 4.801, 19.863], [3.498, 1.509, 22.589], [7.0, 5.496, 24.172], [0.002, 1.508, 22.587], [8.75, 2.912, 23.072], [2.16, 4.33, 17.4], [5.251, 4.341, 24.602], [5.244, 10.554, 20.598], [3.499, 5.497, 24.174], [7.001, 1.508, 22.588], [4.441, 8.68, 17.734], [0.0, 5.496, 24.171], [8.75, 6.783, 24.546], [-0.076, 1.241, 20.533], [3.5, 4.031, 22.785], [1.788, 7.97, 20.888], [8.75, 8.162, 23.077], [1.693, 0.158, 20.504], [3.503, 9.283, 22.782], [8.75, 1.532, 24.541], [8.837, 5.576, 20.448], [1.751, 8.163, 23.076], [3.544, 1.088, 20.429], [0.0, 0.247, 24.169], [7.656, 9.271, 19.197], [3.444, 6.603, 20.451], [8.742, 2.704, 20.986], [5.249, 9.591, 24.607], [4.646, 6.507, 13.889], [8.75, 4.343, 24.6], [1.8, 2.584, 20.977], [5.268, 3.582, 18.972], [-0.414, 4.84, 17.984], [-0.012, 6.67, 20.531], [5.251, 1.531, 24.54], [7.0, 4.031, 22.783], [5.247, 6.782, 24.548], [3.038, 7.348, 18.501], [3.356, 4.536, 15.031], [3.431, 2.441, 18.849], [-0.449, 6.817, 17.155], [9.158, 1.503, 14.962], [8.452, 1.956, 12.877], [4.814, 4.754, 17.3], [4.904, 4.126, 12.811], [3.43, 9.999, 18.836], [5.309, 2.157, 16.954], [8.851, 6.235, 13.405], [8.814, 9.505, 20.004], [4.076, 7.631, 15.947], [8.383, 3.354, 12.824], [4.564, 7.645, 14.647], [1.468, 5.383, 20.375], [7.547, 8.601, 17.022], [3.515, 3.074, 16.51], [2.176, 0.19, 16.165], [8.946, 5.256, 14.302], [4.97, 3.472, 11.62], [7.892, 4.054, 17.163], [1.481, 9.807, 16.971], [4.746, 8.833, 13.985], [6.594, 5.805, 17.15], [2.86, 6.025, 16.683], [8.203, 4.018, 11.676], [4.228, 2.376, 11.354], [8.634, 0.128, 20.923], [5.737, 9.96, 16.85]]}, "run_times": ["melt and quench of 2 cells with the learned potential PET-MAD, 64 runs (174 atoms): 3,039 to 5,379 s each on 4 vCPUs (AMD EPYC).", "r²SCAN relaxation, 127 runs (174 atoms): 98 to 826 s each on 16 vCPUs (AMD EPYC, Intel Xeon).", "HSE06 single point, 4 runs (174 atoms): 584 to 919 s each on 16 vCPUs (AMD EPYC, Intel Xeon)."]}